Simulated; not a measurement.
{"formula": "PtVS4", "space_group": "P1", "property": "band gap", "method": {"name": "HSE06, without phonons or spin–orbit coupling, but for the values that name the coupling", "program": "dft", "known_error": "In our tests on 44 magnetic insulators of 3d metals, HSE06 missed the measured gap, mostly an edge of absorption, by 0.7 eV on average, and was usually too wide."}, "notes": ["Whether the gap is direct is judged in the zone of the magnetic cell, which is twice as large as the crystal's primitive cell and folds its bands.", "HSE06 can open a false gap in a magnetic chalcogenide, pnictide or intermetallic compound of V, Cr, Fe, Co or Ni that is really a metal, or make a real gap far too wide: in one of our tests three times the measured one.", "That is with the moments along c, and is only an estimate, since a magnet's band edges may be other states in the two methods.", "The remaining notes are on the crystal's structure and ground state.", "r²SCAN+rVV10 can choose the wrong magnetic order, or give one to a crystal that really has none."], "caution": "The crystal's structure or ground state is in some doubt; see the notes after the results.", "structure": {"cell": {"a": 3.425, "b": 5.812, "c": 6.084, "alpha": 99.03, "beta": 105.39, "gamma": 92.63}, "sites": [["Pt", "1a", 0, 0, 0], ["V", "1a", 0.4147, 0.4601, 0.0148], ["S", "1a", 0.0854, 0.37, 0.2649], ["S", "1a", 0.3919, 0.1149, 0.7592], ["S", "1a", 0.5953, 0.8617, 0.2221], ["S", "1a", 0.8592, 0.6146, 0.787]], "relaxed_in": "r²SCAN+rVV10", "starting_structure": "a calculated one from the Alexandria database"}, "values": {"band_gap_eV": 1.13, "gap_type": "indirect", "least_direct_gap_eV": 1.16, "band_gap_with_spin_orbit_eV": 1.12}, "ground_state": {"method": "r²SCAN+rVV10", "program": "dft", "energy_above_hull_meV_per_atom": 73, "band_gap_eV": 0.36, "band_gap_with_spin_orbit_eV": 0.35, "magnetic_order": "antiferromagnetic", "kind_of_order_is_decided_in_this_method": false}, "notes_on_the_results": {"notes": ["The gap with spin–orbit coupling is HSE06's, less the 0.01 eV that the coupling takes from the gap in r²SCAN+rVV10 on this structure.", "The coupling changes the ground state's gap by at most a third, and on average narrows its direct gaps by under a third of the least one, so the bands are taken not to be inverted by it.", "The remaining notes are on the crystal's structure and ground state.", "The magnetic order is undecided, since the lowest states are too close to rank with confidence.", "The gap depends on the order: in r²SCAN+rVV10 and on the same k-points, another state, with a net moment of 1.0 μB per formula unit, has a gap that is 0.19 eV narrower."]}, "run_times": {"this_property": ["HSE06 single point with band energies (12 atoms, 36 k-points, bands at 6 k-points, spin-polarised): 43 s on 16 vCPUs (AMD EPYC)."]}}